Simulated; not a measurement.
{"fragment": "SiOC(CH3)(CHC(CH3)(O))", "formula": "SiC5H7O2", "face": "IrSi(011)", "about": "Part of a network of reactions for the thermal atomic layer deposition of IrSi on itself. The slab was cut from the crystal at rev-vdW-DF2's lattice (a = 5.556, b = 3.295, c = 6.265 Å), and is 7.4 Å thick, with its lowest 50% of atoms held and Si outermost. In rev-vdW-DF2 it had the lowest surface energy, by only 1 to 3%, of 38 endings of 9 low-index faces that aren't polar, each in its smallest cell, at chemical potentials midway between those of the film's equilibria with its two neighbouring solids. In rev-vdW-DF2's tests of this slab with Cl, CO and an adatom, a finer k-mesh than the energies' moved an energy of adsorption by up to 0.03 eV (1.6%), and more held layers by 0.07 eV (4.1%), where the percentages are of those energies' mean size.", "method": "Plane-wave PAW DFT. rev-vdW-DF2 made the structures and vibrations, from starts that learned potentials proposed, and r²SCAN+rVV10, optB88-vdW and RPBE are single points on those structures. optB88-vdW is close kin to rev-vdW-DF2, so their agreement shows little, and RPBE has no dispersion, so it binds large fragments too weakly. A star marks what is adsorbed. Each fragment is alone in its cell on a clean face, where a film that grows is crowded and rough. Energies are electronic, with no zero-point energy unless they say so. The slab is Ir48Si48, with its lowest 48 atoms held, in a cell of 1.57 nm² by 25 Å, with a dipole correction. Its k-mesh is 2×2 shifted for structures and 2×2 shifted for energies, which are extrapolated from a Gaussian smearing of 0.2 eV. Each energy had a search for lower electronic states. rev-vdW-DF2's also tested for a magnet, and the other methods have spin only where it found one. Free molecules and solids were relaxed in rev-vdW-DF2 too, in cells and meshes of their own, and each method has one cutoff for them and the slab. Atoms count as bonded within 1.22 times the sum of their covalent radii plus 0.1 Å, and hollows of different stacking aren't told apart. Wavenumbers are with the slab held still, so by the reduced mass the stretch of a bond to one of its atoms is too low, by up to about half where that atom is much the lighter.", "search": "The learned potential PET-MAD relaxed 112 starts, which were made by docking it at random sites. It then tried 96 changes to the lowest. Another learned potential relaxed 144 more starts. DFT relaxed 6 of the proposed structures. Its state came from none of those searches' starts, but from a second search or a saddle's descent.", "known_errors": ["Against 9 binding energies of H, O and small molecules on Ru, Rh and Ir, derived from measurements, the mean absolute error was 0.33 eV (29% of the mean size) in rev-vdW-DF2, 0.49 (43%) in r²SCAN+rVV10, 0.33 (29%) in optB88-vdW and 0.29 (25%) in RPBE. In rev-vdW-DF2, all of them were too strong. RPBE's error is mostly that of NH₃ and two alkanes, which it binds too weakly or not at all. In rev-vdW-DF2, 7 differences between them of over 0.2 eV (0.61 on average) were 25% off, and 100% had the right sign. So rev-vdW-DF2 missed our pass mark (0.2 eV and 25%, with differences under 50% off and 85% right in sign). Trends between faces are barely tested. No measured case had a halogen, a precursor or a large ligand, or was on Mo or a compound.", "A random 75 early fragments were searched again, about three times as hard and from another seed. In rev-vdW-DF2 that found a state over 0.1 eV lower (3% of a mean formation energy) in 6 of them, by at most 0.8 eV. The larger ones among them had had about 50 to 65 starts on PET-MAD, where later ones have 112."], "first_starts_that_became_something_else_on_PET-MAD": {"cyclo[C(CH3)CHC(CH3)OSiO]*": 11, "acac* + Si*": 10, "cyclo[C(CH3)(CHC(CH3)(O))OSi]*": 3}, "formation_energy_eV": {"reaction": "5 CH4(g) + 2 H2O(g) + SiH4(g) → SiOC(CH3)(CHC(CH3)(O))* + 10.5 H2(g)", "rev-vdW-DF2": 2.56, "r²SCAN+rVV10": 2.96, "optB88-vdW": 2.46, "RPBE": 4.99, "range": "2.53 eV, 78% of their mean size (0.50 eV without RPBE)", "signs": "agree"}, "in_rev-vdW-DF2": {"bonded": "O to 1 Si; C to 1 Si; Si to 2 Ir and 1 Si", "bonds_to_the_slab_Å": {"O6–Si(s)": [1.69], "C9–Si(s)": [1.98], "Si15–Ir(s)": [2.28, 2.29], "Si15–Si(s)": [2.83]}, "own_bonds_Å": {"C1–C5": 1.5, "C5–O6": 1.38, "C5–C7": 1.36, "C7–C9": 1.5, "C9–C10": 1.52, "C9–O14": 1.5, "O14–Si15": 1.63}, "bader_charge_e": -0.37, "bader_charges_e": {"C1": 0.03, "C5": 0.5, "O6": -1.35, "C7": -0.04, "C9": -0.17, "C10": 0.03, "O14": -1.29, "Si15": 1.8}, "work_function_eV": {"clean": 4.95, "with_it": 4.72}, "d_band_centre_of_the_bonded_atoms_when_clean_eV": -2.11, "largest_move_of_a_slab_atom_Å": 0.28, "poses_and_their_eV_above_it_on_the_structures_mesh": [["O to 1 Si; C to 1 Si; Si to 2 Ir and 1 Si", 0.0], ["C to 1 Ir; O to 1 Si; C to 1 Si; Si to 3 Ir and 1 Si", 0.19], ["O to 1 Si; Si to 3 Ir and 2 Si", 0.34], ["O to 1 Si; Si to 4 Ir and 2 Si", 0.38], ["C to 1 Ir and 1 Si; O to 1 Si; C to 1 Si; C to 1 Ir; Si to 2 Ir", 0.48], ["C to 1 Ir and 1 Si; O to 1 Si; C to 1 Si; C to 1 Ir; Si to 4 Ir and 2 Si", 0.54]], "structure_Å": "C1 0.00 0.00 2.97; H2 -0.94 -0.32 3.45; H3 -0.23 0.70 2.15; H4 0.61 0.55 3.70; C5 0.78 -1.16 2.44; O6 1.97 -0.77 1.86; C7 0.36 -2.45 2.56; H8 -0.61 -2.55 3.05; C9 0.97 -3.76 2.16; C10 0.35 -4.91 2.94; H11 0.52 -4.77 4.02; H12 0.79 -5.87 2.63; H13 -0.73 -4.95 2.75; O14 2.43 -3.82 2.47; Si15 3.39 -3.76 1.15; Si(s) 2.09 -0.65 0.18; Si(s) 0.73 -3.98 0.21; Ir(s) 2.74 -2.84 -0.83; Ir(s) 4.84 -4.75 -0.32"}, "run_times": ["a search for a fragment's poses with the learned potential PET-MAD (111 atoms): 882 s on 16 vCPUs (AMD EPYC).", "relaxations with a learned potential, and not DFT (111 atoms): 30 s on one shared H100.", "rev-vdW-DF2 relaxation of a slab, 7 runs (96 to 111 atoms): 55 to 285 s each on 16 vCPUs (AMD EPYC).", "rev-vdW-DF2 single point on a slab, with a search for lower electronic states, 3 runs (96 to 111 atoms): 29 to 613 s each on 16 vCPUs (AMD EPYC, Intel Xeon).", "r²SCAN+rVV10 single point on a slab, with a search for lower electronic states, 2 runs (96 to 111 atoms): 116 to 181 s each on 16 vCPUs (AMD EPYC).", "optB88-vdW single point on a slab, with a search for lower electronic states, 2 runs (96 to 111 atoms): 31 to 67 s each on 16 vCPUs (AMD EPYC).", "RPBE single point on a slab, with a search for lower electronic states, 2 runs (96 to 111 atoms): 21 to 36 s each on 16 vCPUs (AMD EPYC).", "rev-vdW-DF2 force constants of an adsorbate by finite differences in the DFT code, 3 runs (111 atoms): 802 to 1,603 s each on 16 vCPUs (AMD EPYC, Intel Xeon)."]}